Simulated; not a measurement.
{"series": "The resistance of the (30-35) twin boundary in WC type conductors", "what_changes": "the conductor, and with it any crystal structure and the boundary's lowest form, such as which element lies on its plane", "about": "These values are gathered from the members' own records, and the series may have further members that aren't given here. A pair of members is compared in the methods that have both. The methods disagree on it if two put it in opposite orders, each by more than any stated margin, and it's otherwise too close to tell if one is within that margin. Signs are counted likewise. A percentage is null where the mean size is within the margin. Agreement between methods doesn't show that they're right.", "quantities": [{"quantity": "the specific resistance at 300 K, in fΩ m²", "methods_and_checks": ["Landauer transmission from plane-wave DFT, in r²SCAN, PBEsol and LAK (the meta-GGA of Lebeda, Aschebrock and Kümmel), across one flat, ordered boundary that r²SCAN relaxed from potentials' proposals. The resistance leaves out the perfect crystals' ballistic one. We found no usable measurement of the resistance of a boundary or fault in such a compound. On elemental metals' clean boundaries this method missed its lab check, as in earlier studies, since real polycrystals resisted up to several times as much."], "members": [{"member": "MoP (WC type)", "r²SCAN": 1.77, "PBEsol": 1.73, "LAK": 1.82}, {"member": "TaN (WC type)", "note": "Few or none of the search's random starts led straight to this form, so a lower one may well exist. In r²SCAN, PBEsol and LAK: a crystal has few channels. In the transmission's longer slab r²SCAN leaves a force of 0.12 eV/Å on a relaxed atom.", "r²SCAN": 117.0, "PBEsol": 78.7, "LAK": 138.0}], "agreement": {"margin": 0.02, "all methods": {"on_each_member's_sign": {"agree": 2, "disagree": 0}, "on_each_pair's_order": {"agree": 1, "disagree": 0}}, "PBEsol against r²SCAN": {"on_each_member's_sign": {"agree": 2, "disagree": 0}, "on_each_pair's_order": {"agree": 1, "disagree": 0}, "mean_difference": -19.2, "mean_absolute_difference_as_percent_of_the_mean_size": 32.3, "mean_absolute_difference_in_changes_between_members_as_percent_of_their_mean_size": 33.2}, "LAK against r²SCAN": {"on_each_member's_sign": {"agree": 2, "disagree": 0}, "on_each_pair's_order": {"agree": 1, "disagree": 0}, "mean_difference": 10.5, "mean_absolute_difference_as_percent_of_the_mean_size": 17.7, "mean_absolute_difference_in_changes_between_members_as_percent_of_their_mean_size": 18.2}}}]}